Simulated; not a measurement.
{"formula": "Zn(H2PO2)2", "space_group": "Pmma", "property": "core-level shift in X-ray photoemission", "of": {"line": "Zn 2p", "reference": "zinc, in space group 194"}, "method": {"name": "r²SCAN without spin–orbit coupling, with a core electron taken out of one atom in a supercell of 44 atoms, and the valence electrons relaxed (ΔSCF). Our own script subtracts the reference crystal's result", "program": "VASP 6.6.1, with our DFT code and pydefect 0.10.1 for a charged supercell's images", "known_error": "In our tests on 16 lines of oxides with a gap, 11 shifts were 0.4 to 1.5 eV above the measured ones, by 1.1 on average, and the others, which were Ti's and those of the narrow-gap Bi₂O₂Se, were up to 0.8 below them."}, "notes": ["The hole leaves the supercell charged. The screening part includes a correction of +0.98 eV for its periodic images, with the electrons' permittivity of 2.7 that our DFT code gives in r²SCAN.", "Counted from the valence band's top, as the known error's measurements of such crystals are too, a shift tells as much of that top as of the atom's charge. Counted from the Fermi level, as most spectra are, the line would lie higher by up to that top's real distance from the conduction band. The top is r²SCAN's, whose error differs between kinds of state, so a small shift between two crystals with unlike tops may be the functional's.", "A positive shift is a higher binding energy than the reference's. The initial-state part is from the level's depth in the ground state, and the screening part is positive where the hole is screened less well than in the reference. Satellites, vibrations and surfaces are left out.", "The level's depth is from the crystal's own cell, and the screening part from two runs of the supercell with the same settings, with the hole and without. There the hole's atom is a species of its own, and the others may have softer PAW files.", "The reference was calculated at its measured structure.", "The remaining notes are on the crystal's structure and ground state.", "The gap in r²SCAN+rVV10 is typically 20 to 30% too narrow, by our tests."], "structure": {"cell": {"a": 6.372, "b": 5.358, "c": 7.234}, "sites": [["Zn", "2a", 0, 0, 0], ["H", "4j", 0.0736, 0.5, 0.2624], ["H", "4k", 0.25, 0.2074, 0.5], ["P", "2e", 0.25, 0, 0.6196], ["P", "2f", 0.25, 0.5, 0.1456], ["O", "4i", 0.0461, 0, 0.7271], ["O", "4k", 0.25, 0.2612, 0.0318]], "relaxed_in": "r²SCAN+rVV10", "starting_structure": "a calculated one from the Materials Project"}, "values": {"binding_energy_from_the_valence_band_top_eV": 1019.67, "binding_energy_shift_eV": -2.13, "initial_state_part_eV": -4.94, "screening_part_eV": 2.8, "counted_from": "the valence band's top", "reference_counted_from": "the Fermi level"}, "ground_state": {"method": "r²SCAN+rVV10", "program": "our DFT code", "energy_above_hull_meV_per_atom": 47, "magnetic_order": "none"}, "run_times": {"this_property": ["Our DFT code, r²SCAN DFPT permittivity and Born charges with their ground state (22 atoms, 48 k-points, further k-points of its own for the field's response): 16 s on 16 vCPUs (AMD EPYC).", "pydefect, image-charge correction: 2 s on 4 vCPUs (AMD EPYC).", "Its runs, timed or not, include those on its reference."]}}